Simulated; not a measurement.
{"material": "amorphous C₅₄B₂₆Si₁₁N₉ at 2.165 g/cm³", "nominal_atomic_percent": {"B": 26.0, "C": 54.0, "N": 9.0, "Si": 11.0}, "how_its_cells_were_made": "Learned potentials (NEPs) cooled 6 melts of about 100 atoms (starting temperature 3800 to 4200 K) at 8.4 to 35 K/ps, at the stated density. Of several coolings of each, the amorphous one of lowest energy was annealed by the learned potential PET-MAD. The amorphous ones were 5 from NEP89. VASP, in r²SCAN+rVV10 without spin, then relaxed each glass's atoms at 0 K. Springs hindered gas molecules from forming while it was hot. The density is an input. So fast a quench leaves far more dangling bonds than a real film has, and the composition may really crystallise or unmix.", "remarks": ["Some of these results are doubtful; see the notes after them."], "cells": 5, "density": {"method": "It's an input.", "g_per_cm3": 2.16}, "pressure": {"method": "The static pressure at that density, in r²SCAN+rVV10 by our DFT code.", "known_error": "It was within 1.5 GPa of VASP's in 19 films. It depends on the quench, and isn't a prediction of a deposited film's stress.", "gpa": -2.5}, "thermal_conductivity": {"method": "Calculated by the harmonic theory of Allen and Feldman, in r²SCAN+rVV10 without spin, by our plane-wave PAW DFT code. That relaxed each cell's atoms again at its volume, to 0.003 eV/Å, and found its force constants by perturbation theory, at 500 eV and the k-point (¼, ¼, ¼). They were interpolated to 4×4×4 wavevectors, with the long-ranged forces of the Born charges. Those forces are left out in cells 1, 3, 4 and 5, where the filled and empty levels at that k-point, which may be a defect's, lie within 0.5 eV, and the levels there are smeared by 0.05 eV. A mode's diffusivity sums its couplings to the others by the heat flux, and we gave that sum's delta function a Gaussian's standard deviation of 2.2 to 2.3 meV, which is four spacings of the lower half of the modes. The modes have Bose–Einstein statistics, and the structure is frozen at every temperature. Anharmonicity, the long free paths of sound waves, any electrons' heat and a film's interfaces are left out.", "known_error": "It failed its check, and can read far too low. For 17 films of silicon nitride, silicon and carbon at room temperature, it gave a median 0.7 of the measured value, and 0.4 to 1.0 for eight in ten. It told them apart no better than one constant does. Hydrogenated silicon came out at a third of the measured value, and a bulk diamond-like carbon at under a tenth. Three carbon films read 0.8 to 1.5 at room temperature, and 0.4 to 0.9 at 100 K.", "numerical_tests": "In tests on ten networks' cells, more k-points moved the value at 300 K by 1% or less, and the Born charges' forces by up to 3%. Twice the atoms raised silicon's by 11%. VASP's force constants, with our own sum, agreed within about 1% in one cell.", "cautions": ["Some of these results are doubtful; see the notes after them."], "at_300_k_w_per_m_k": 1.34, "its_standard_error_over_the_cells": 0.04, "by_cell_at_300_k_w_per_m_k": {"1": 1.26, "2": 1.32, "3": 1.28, "4": 1.4, "5": 1.45}, "thermal_diffusivity_at_300_k_mm2_per_s": 0.729, "by_temperature_w_per_m_k": {"100 K": 0.434, "150 K": 0.727, "200 K": 0.979, "250 K": 1.18, "300 K": 1.34, "400 K": 1.56, "500 K": 1.7, "600 K": 1.79}, "notes_on_the_results": {"cautions": ["In every cell, halving or doubling the Gaussian changes the value at 100 K by 11 to 15%."]}}, "minimum_thermal_conductivity": {"method": "Cahill and Pohl's formula, for comparison, with the speeds of sound from Voigt's averages of VASP's r²SCAN+rVV10 elastic constants. For those a learned potential proposed how the ions follow a strain.", "known_error": "For 17 films, the value at 300 K was a median 0.75 of the measured one, and 0.55 to 1.5 for eight in ten. It told them apart no better than one constant does.", "longitudinal_and_transverse_speeds_km_per_s": [10.5, 6.09], "at_300_k_w_per_m_k": 1.6, "at_high_temperature_w_per_m_k": 2.6}, "thermodynamics": {"method": "Our harmonic sums over the same r²SCAN+rVV10 modes of our DFT code, at constant volume.", "known_error": "They weren't checked against measurements. They leave out anharmonicity, expansion, the glass transition and the configurational entropy.", "heat_capacity_j_per_g_k": {"100 K": 0.182, "150 K": 0.355, "200 K": 0.532, "250 K": 0.7, "300 K": 0.85, "400 K": 1.09, "500 K": 1.27, "600 K": 1.4}, "vibrational_entropy_at_300_k_j_per_k_and_mole_of_atoms": 8.15, "zero_point_energy_mev_per_atom": 134.0}, "vibrations": {"method": "Our sums over the same harmonic r²SCAN+rVV10 modes and Allen–Feldman diffusivities of our DFT code, with the cells pooled. A participation ratio is 1 where all atoms share a mode's energy equally.", "known_error": "They weren't checked against measurements. In four cells of various glasses, VASP's wavenumbers agreed within about 5 cm⁻¹ (root mean square). So small a cell describes the lowest band poorly, and overstates a localised mode's participation ratio.", "columns": ["per cent of the modes", "their mean diffusivity in mm²/s", "per cent of the conductivity at 300 K", "their mean participation ratio at Γ", "per cent of the infrared intensity at Γ, by the Born charges of cell 2"], "by_wavenumber_per_cm": {"0 to 100": [1.1, 2.06, 6.8, 0.11, 0.0], "100 to 200": [5.2, 1.161, 17.0, 0.38, 1.0], "200 to 300": [7.9, 0.95, 19.6, 0.41, 1.8], "300 to 400": [9.1, 0.819, 17.4, 0.43, 2.1], "400 to 500": [9.4, 0.703, 13.5, 0.45, 2.6], "500 to 600": [9.7, 0.608, 10.1, 0.46, 3.9], "600 to 700": [10.0, 0.515, 7.2, 0.46, 6.3], "700 to 800": [9.0, 0.425, 4.3, 0.42, 6.8], "800 to 900": [6.8, 0.326, 1.9, 0.31, 6.9], "900 to 1000": [6.2, 0.269, 1.1, 0.28, 9.7], "1000 to 1100": [6.0, 0.213, 0.6, 0.26, 12.5], "1100 to 1200": [5.8, 0.146, 0.3, 0.2, 17.7], "1200 to 1300": [5.5, 0.1, 0.1, 0.16, 12.0], "1300 to 1400": [3.9, 0.061, 0.0, 0.12, 10.9], "1400 to 1500": [2.7, 0.028, 0.0, 0.07, 2.7], "1500 to 1600": [1.2, 0.006, 0.0, 0.04, 0.8], "1600 to 1700": [0.2, 0.002, 0.0, 0.02, 2.3], "1800 to 1900": [0.1, 0.0, 0.0, 0.03, 0.0], "2100 to 2200": [0.1, 0.0, 0.0, 0.02, 0.0], "2200 to 2300": [0.1, 0.0, 0.0, 0.02, 0.0]}}, "notes_on_the_results": {"remarks": ["1 of the 6 melts ended with crystallites or stacked layers, and is left out."]}, "run_times": ["r²SCAN+rVV10 relaxation, perturbation theory and Allen–Feldman sums in our DFT code, 4 runs (98 to 102 atoms): 367 to 431 s each on 16 vCPUs (AMD EPYC).", "r²SCAN+rVV10 relaxation, perturbation theory with a field and Allen–Feldman sums in our DFT code (98 atoms): 465 s on 16 vCPUs (AMD EPYC)."]}